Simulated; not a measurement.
{"formula": "Ra2MnTaO6", "space_group": "I4/mmm", "property": "band gap", "method": {"name": "HSE06, without phonons or spin–orbit coupling, but for the values that name the coupling", "program": "dft", "known_error": "In our tests on 44 magnetic insulators of 3d metals, HSE06 missed the measured gap, mostly an edge of absorption, by 0.7 eV on average, and was usually too wide."}, "notes": ["Whether the gap is direct is judged in the zone of the magnetic cell, which is twice as large as the crystal's primitive cell and folds its bands.", "Excitations within a partly filled d shell can absorb light far below this gap.", "That is with the moments along c, and is only an estimate, since a magnet's band edges may be other states in the two methods.", "The remaining notes are on the crystal's structure and ground state.", "Nearly all the compounds of Ra from which the hull is built are copies of like elements' compounds, so a missing competing phase is likelier than usual.", "r²SCAN+U can choose the wrong magnetic order, or give one to a crystal that really has none."], "caution": "The crystal's structure or ground state is in some doubt; see the notes after the results.", "values": {"band_gap_eV": 2.73, "gap_type": "indirect", "least_direct_gap_eV": 2.94, "band_gap_with_spin_orbit_eV": 2.73, "sizes_of_the_largest_moments_within_atomic_spheres_μB": {"Mn": 3.35}}, "structure": {"cell": {"a": 5.634, "c": 8.916}, "sites": [["Ra", "4d", 0, 0.5, 0.25], ["Mn", "2a", 0, 0, 0], ["Ta", "2b", 0, 0, 0.5], ["O", "4e", 0, 0, 0.2792], ["O", "8h", 0.2456, 0.2456, 0]], "relaxed_in": "r²SCAN+U (U = 1.7 eV on Mn)", "starting_structure": "a guess, made by putting other elements into another crystal's structure, with its cell estimated from like compounds, by learned potentials and a fit to DFT's volumes"}, "ground_state": {"method": "r²SCAN+U", "program": "dft", "energy_above_hull_meV_per_atom": 29, "band_gap_eV": 1.28, "band_gap_with_spin_orbit_eV": 1.28, "magnetic_order": "antiferromagnetic"}, "notes_on_the_results": {"notes": ["Spin–orbit coupling doesn't change the gap in r²SCAN+U on this structure, and so is taken not to change HSE06's.", "The remaining notes are on the crystal's structure and ground state.", "In rougher runs, whose k-points may differ, another magnetic order lies only 0.4 meV per Mn above the one that is given, and has a gap in r²SCAN+U that is about 0.7 eV wider."]}, "run_times": {"this_property": ["HSE06 single point with band energies (20 atoms, 3×3×3 k-mesh, bands at 4 k-points, spin-polarised): 52 s on 32 vCPUs (Intel Xeon)."]}}